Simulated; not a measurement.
{"formula": "Sr2Au3ZnGe4", "space_group": "P-4m2", "property": "Bader charges", "method": {"name": "r²SCAN, with Bader's analysis of the density", "program": "our DFT code", "known_error": "In our tests on over 100 crystals, our DFT code's and VASP's mean charges of an element differed by 0.01 e in the median, and by about 0.3 e at most, in perchlorates, where our DFT code's match a calculation with all the electrons."}, "notes": ["Sites are numbered by element in the order of the structure's list, and are given only where an element's atoms differ by 0.05 e or more.", "A Bader charge is not an oxidation state: in a salt it's usually smaller, and in an alloy it also counts how the atoms share the space.", "Our own script averages the atoms' charges, and gives any maximum of the density on a bond between two like atoms of a non-metal or metalloid to those atoms.", "Electrons between the atoms, as in an electride, count as an atom's unless the density has a maximum there.", "The values leave out spin–orbit coupling."], "structure": {"cell": {"a": 4.411, "c": 10.875}, "sites": [["Sr", "2g", 0, 0.5, 0.2473], ["Au", "1a", 0, 0, 0], ["Au", "2g", 0, 0.5, 0.6335], ["Zn", "1b", 0.5, 0.5, 0], ["Ge", "1c", 0.5, 0.5, 0.5], ["Ge", "1d", 0, 0, 0.5], ["Ge", "2g", 0, 0.5, 0.8677]], "relaxed_in": "r²SCAN", "starting_structure": "a calculated one from the Alexandria database"}, "values": {"mean_charges_e": {"Sr": 1.44, "Au": -0.93, "Zn": 0.21, "Ge": -0.07}, "charges_of_unlike_sites_e": {"Au1": -0.82, "Au2": -0.99, "Ge1": 0.15, "Ge2": 0.14, "Ge3": -0.28}, "mean_basin_volumes_Å3": {"Sr": 18.7, "Au": 25.7, "Zn": 16.4, "Ge": 20.1}}, "ground_state": {"method": "r²SCAN", "program": "our DFT code", "energy_above_hull_meV_per_atom": 13, "magnetic_order": "none"}, "run_times": {"this_property": ["Our DFT code, r²SCAN single point with Bader charges (10 atoms, 384 k-points): 35 s on 4 vCPUs (AMD EPYC)."]}}